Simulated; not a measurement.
{"property": "hyperfine couplings of a paramagnetic defect, as ESR and ENDOR would see them", "host": "4H-SiC", "formula": "SiC", "defect": "an interstitial C next to an interstitial O", "symbol": "C_i–O_i", "charge": -1, "spin_S": "1/2", "method": "Every coupling is calculated by DFT, and not measured, in the plane-wave PAW program VASP 6.6.1 (a patched build), with the tensors as in Szász, Hornos, Marsman and Gali (Phys. Rev. B 88, 075202). Each is under its method's name: the screened hybrid HSE06; DD-PBE0, an unscreened hybrid with a share of 1/ε∞ = 0.151 of exact exchange (with ε∞ from r²SCAN in our DFT code); the meta-GGA r²SCAN; or the GGA PBEsol. With less exact exchange a trapped carrier tends to spread further. The cell has 160 sites, on r²SCAN's lattice from our DFT code, with the Γ point alone, a cutoff of 400 eV and the PAW files C, O and Si_GW. The starting structure and the spin came from an earlier search over sites, shapes and spins, in r²SCAN and HSE06 in our DFT code. HSE06 relaxed it at that spin, aiming at forces under 0.05 eV/Å. Each method was then made self-consistent at that one structure and spin, from HSE06's orbitals. To show the one k-point's error, which is probably smaller in the hybrids, PBEsol was also run on a 2×2×2 Monkhorst–Pack mesh. The contact term includes VASP's perturbative term for the core's polarisation at C and O, which VASP finds with a GGA's potential in every method. It leaves out the frozen core's polarisation at Si. The calculation is scalar-relativistic, with no spin–orbit coupling, and so has no g shift and no orbital term. It has no vibrations either. Nuclear spins, moments and abundances are from EasySpin's table, after Stone (IAEA INDC(NDS)-0658 and 0650).", "lab_check": "For nuclei other than transition-metal guests' own, the method passed its check against 73 measured couplings of 45 centres: HSE06's median error in a coupling's size was 7%, with 65 within 30%. DD-PBE0's was 7%, r²SCAN's 10% and PBEsol's 19%. HSE06's median error in 16 measured quadrupole couplings' sizes was 8%, and 58 of 71 centres had the point group of their source's model. Signs weren't checked, and many of the measured values were read from abstracts or from others' tables. Another 8 measured centres have no finished calculation.", "known_error": "In tests in HSE06 on a few centres, the largest coupling of the atom with the most spin changed by up to 7% in a cell twice as large (5 centres, in SiC, AlN, Si₃N₄ and HfO₂), by up to 3% with a higher cutoff and finer grids (9 centres), and by under 1% when relaxed further (10). In the first two of those tests, weaker couplings changed by up to 11% and 6%. All of those were at the Γ point. For five more centres in smaller cells of InGaZnO₄, In₂O₃ and ZnO, three of them at a mean-value point, the higher cutoff and finer grids changed none by over 4%. In narrower gaps the spin reaches further, and the errors are larger: for Se⁺ in Si, in PBEsol, 512 sites on a mesh changed the nearest Si's coupling by about 20%, and a weaker one by over a factor of two. Each PAW file was tested on a few small radicals or free ions, against all-electron X2C in PySCF in the same functional, with the coupling's operator by our own code. Each isotope below has VASP's error in a for the worst test with s-like spin, and for the worst with pure p or d spin, whose a comes from polarisation alone, where there was such a test. Those errors are percentages of the all-electron HSE06 value, and a positive one lies on the side away from zero. With p or d spin, much of r²SCAN's and PBEsol's difference from HSE06 in a is this error in the core's treatment, so b and the atoms' spins compare the functionals more fairly. The field gradients weren't tested in that way. Quadrupole couplings of B, Zn, Ga, Ge and In may be somewhat off. Searching 61 defects again, with three times the random moves, found a lower state at 7 of their 183 stable charges (4%).", "definitions": "Couplings are for H = S·A·I, with the state's whole spin S, and include the sign of the isotope's magnetic moment. The isotropic part a is the contact term. The axial part b is half of the dipolar principal value of largest size, so an axial tensor has a + 2b along its axis and a − b across it. At g = 2, 28.0 MHz splits a line by 1 mT. Vzz is the electric field gradient's principal value of largest size, and η is |Vxx − Vyy|/|Vzz|. In the methods other than HSE06, b and Vzz are from the principal values whose axes lie nearest to HSE06's. An atom's spin is the net spin, in electrons, of all the space that is nearer to it than to any other atom, so a vacancy's is shared among its neighbours. The parts by angular momentum are those within its PAW sphere, which misses much of a diffuse orbital and can take in some of a neighbour's. Places are in Å from the defect's middle. They and the axes are in the Cartesian frame of the primitive cell below. A small v is a vacancy.", "structure_in_HSE06": {"in_words": "One O lies between the sites, with 1 C at 1.42 Å and 3 Si at 1.93 to 1.94 Å. One C lies 0.83 Å from a 4-fold site of C, with 1 C at 1.41 Å, 1 O at 1.42 Å and 2 Si at 1.83 to 1.84 Å. Those two atoms are 1.42 Å apart. Of the host's other atoms, these have drawn apart: Si–C from 1.88 to 2.61 Å and Si–C from 1.88 to 2.57 Å.", "atoms_as_element_x_y_z_spin": ["C -0.01 -0.19 0.55 0.07", "O -0.01 -0.95 -0.65 0.00", "C 0.02 1.14 0.10 0.58", "Si -1.70 -0.49 1.20 0.04", "Si 1.68 -0.48 1.20 0.04", "Si 0.00 0.69 -1.66 0.02", "Si -1.48 -1.96 -1.40 0.00", "Si 1.47 -1.96 -1.40 0.00", "C -1.62 -0.21 -2.21 0.02", "C 1.61 -0.21 -2.21 0.02", "C 1.65 -2.19 0.50 0.01", "C -1.66 -2.21 0.50 0.01", "C -0.01 -2.94 -2.10 0.00"]}, "spin_on_all_atoms_by_element": {"HSE06": {"C": 0.81, "O": 0.0, "Si": 0.18}, "DD-PBE0": {"C": 0.8, "O": 0.01, "Si": 0.19}, "r²SCAN": {"C": 0.82, "O": 0.0, "Si": 0.18}, "PBEsol": {"C": 0.77, "O": 0.01, "Si": 0.22}, "PBEsol on the mesh": {"C": 0.78, "O": 0.01, "Si": 0.22}}, "isotopes": {"¹³C": {"I": "1/2", "γ/2π_MHz/T": 10.708, "natural_abundance_percent": 1.07, "tests_on_radicals": {"with s-like spin": {"all_electron_a_in_HSE06_MHz": 288, "VASP's_error_percent": {"HSE06": 1, "r²SCAN": 9, "PBEsol": 5}}, "with pure p spin": {"all_electron_a_in_HSE06_MHz": 83.2, "VASP's_error_percent": {"HSE06": 5, "r²SCAN": 40, "PBEsol": 19}}, "VASP's_error_in_b_in_HSE06_percent": 3}}, "¹⁷O": {"I": "5/2", "γ/2π_MHz/T": -5.774, "Q_barn": -0.0256, "natural_abundance_percent": 0.038, "tests_on_radicals": {"with s-like spin": {"all_electron_a_in_HSE06_MHz": -275, "VASP's_error_percent": {"HSE06": 3, "r²SCAN": 15, "PBEsol": 6}}, "with pure p spin": {"all_electron_a_in_HSE06_MHz": -58.8, "VASP's_error_percent": {"HSE06": 5, "r²SCAN": 69, "PBEsol": 19}}, "VASP's_error_in_b_in_HSE06_percent": 2}}, "²⁹Si": {"I": "1/2", "γ/2π_MHz/T": -8.465, "natural_abundance_percent": 4.6832, "tests_on_radicals": {"with s-like spin": {"all_electron_a_in_HSE06_MHz": -416, "VASP's_error_percent": {"HSE06": 1, "r²SCAN": -5, "PBEsol": 2}}, "with pure p spin": {"all_electron_a_in_HSE06_MHz": -145, "VASP's_error_percent": {"HSE06": 3, "r²SCAN": -15, "PBEsol": 8}}, "VASP's_error_in_b_in_HSE06_percent": -1}}}, "about_the_shells": "No symmetry was imposed on the runs. The approximate point group has those of the crystal's operations that keep the nearby atoms within 0.07 Å (0.2 Å in a flexible network, if its bonds match), and the main spins and their couplings within 15%, in HSE06 or on a mesh if one was run. Spins and tensors are averaged over it, since the supercell and its k-point often have less symmetry than the defect. Where they split like nuclei by more than that, the group found is too low. A shell is the nuclei of one element that lie about as far from the defect's middle and whose principal values match within about 5% of the largest, by symmetry or by chance. Its values are their mean, and its place, neighbours and axis are those of one of them. Only the defect's own atoms, those with the most spin and the most strongly coupled are given, and none that lies nearly as close to the defect's image in the next cell. The values are for one frozen structure, whose spin can be gathered on fewer atoms than ESR finds. A real centre that hops or tunnels between like distortions shows their average, and one on another of the host's sites may differ.", "approximate_point_group": "Cs", "shells": [{"nucleus": "¹³C", "count": 1, "role": "the defect's own and the one with the most spin in HSE06", "place_Å": "0.02 1.14 0.10", "neighbours": "1 C at 1.41 Å and 2 Si at 1.76 to 1.82 Å", "spin_on_each_atom": {"HSE06": 0.577, "DD-PBE0": 0.555, "r²SCAN": 0.577, "PBEsol": 0.494, "PBEsol on the mesh": 0.495}, "spin_in_its_sphere_in_HSE06": {"s": 0.016, "p": 0.294}, "isotropic_a_MHz": {"HSE06": 42.5, "DD-PBE0": 36.3, "r²SCAN": 82.9, "PBEsol": 27.9, "PBEsol on the mesh": 28.0}, "core's_part_of_a_in_HSE06_MHz": -62.0, "axial_b_MHz": {"HSE06": 53.9, "DD-PBE0": 52.3, "r²SCAN": 56.3, "PBEsol": 45.8, "PBEsol on the mesh": 46.0}, "principal_values_in_HSE06_MHz": [150, -11.6, -11.1], "axis_of_b_in_HSE06": "1.00 0.00 0.00"}, {"nucleus": "¹³C", "count": 1, "role": "the defect's own", "place_Å": "-0.01 -0.19 0.55", "from_the_nearest_atom_with_the_most_spin_Å": 1.41, "neighbours": "1 C at 1.41 Å, 1 O at 1.42 Å and 2 Si at 1.83 to 1.84 Å", "spin_on_each_atom": {"HSE06": 0.073, "DD-PBE0": 0.074, "r²SCAN": 0.07, "PBEsol": 0.078, "PBEsol on the mesh": 0.08}, "spin_in_its_sphere_in_HSE06": {"p": 0.037}, "isotropic_a_MHz": {"HSE06": -9.52, "DD-PBE0": -9.09, "r²SCAN": -1.21, "PBEsol": -7.97, "PBEsol on the mesh": -7.32}, "core's_part_of_a_in_HSE06_MHz": -8.91, "axial_b_MHz": {"HSE06": 9.68, "DD-PBE0": 9.68, "r²SCAN": 9.46, "PBEsol": 9.49, "PBEsol on the mesh": 9.81}, "principal_values_in_HSE06_MHz": [-21.2, -17.2, 9.83], "axis_of_b_in_HSE06": "1.00 0.00 0.00"}, {"nucleus": "¹⁷O", "count": 1, "role": "the defect's own", "place_Å": "-0.01 -0.95 -0.65", "from_the_nearest_atom_with_the_most_spin_Å": 2.22, "neighbours": "1 C at 1.42 Å and 3 Si at 1.93 to 1.94 Å", "spin_on_each_atom": {"HSE06": 0.004, "DD-PBE0": 0.005, "r²SCAN": 0.003, "PBEsol": 0.008, "PBEsol on the mesh": 0.006}, "spin_in_its_sphere_in_HSE06": {"p": 0.002}, "isotropic_a_MHz": {"HSE06": 1.94, "DD-PBE0": 1.73, "r²SCAN": 2.27, "PBEsol": 1.65, "PBEsol on the mesh": 2.13}, "core's_part_of_a_in_HSE06_MHz": 0.35, "axial_b_MHz": {"HSE06": -0.98, "DD-PBE0": -1.14, "r²SCAN": -1.05, "PBEsol": -1.59, "PBEsol on the mesh": -1.3}, "principal_values_in_HSE06_MHz": [3.4, 2.45, -0.02], "axis_of_b_in_HSE06": "1.00 0.00 0.00", "quadrupole_coupling_eQVzz/h_MHz": {"HSE06": -8.4, "DD-PBE0": -8.3, "r²SCAN": -8.33, "PBEsol": -7.92, "PBEsol on the mesh": -7.92}, "η_in_HSE06": 0.1}, {"nucleus": "²⁹Si", "count": 2, "place_Å": "-1.70 -0.49 1.20", "from_the_nearest_atom_with_the_most_spin_Å": 2.61, "neighbours": "4 C at 1.83 to 1.89 Å", "spin_on_each_atom": {"HSE06": 0.037, "DD-PBE0": 0.038, "r²SCAN": 0.037, "PBEsol": 0.039, "PBEsol on the mesh": 0.038}, "spin_in_its_sphere_in_HSE06": {"s": 0.011, "p": 0.02, "d": 0.005}, "isotropic_a_MHz": {"HSE06": -103, "DD-PBE0": -103, "r²SCAN": -107, "PBEsol": -103, "PBEsol on the mesh": -99.6}, "axial_b_MHz": {"HSE06": -7.61, "DD-PBE0": -7.63, "r²SCAN": -7.38, "PBEsol": -7.49, "PBEsol on the mesh": -7.53}, "principal_values_in_HSE06_MHz": [-118, -95.6, -94.7], "axis_of_b_in_HSE06": "0.84 0.31 -0.44"}, {"nucleus": "¹³C", "count": 2, "place_Å": "-1.56 3.36 0.43", "from_the_nearest_atom_with_the_most_spin_Å": 2.74, "neighbours": "4 Si at 1.84 to 1.91 Å", "spin_on_each_atom": {"HSE06": 0.029, "DD-PBE0": 0.029, "r²SCAN": 0.029, "PBEsol": 0.03, "PBEsol on the mesh": 0.032}, "spin_in_its_sphere_in_HSE06": {"s": 0.004, "p": 0.013}, "isotropic_a_MHz": {"HSE06": 30.4, "DD-PBE0": 30.3, "r²SCAN": 31.8, "PBEsol": 30.7, "PBEsol on the mesh": 31.6}, "core's_part_of_a_in_HSE06_MHz": -1.89, "axial_b_MHz": {"HSE06": 2.69, "DD-PBE0": 2.71, "r²SCAN": 2.81, "PBEsol": 2.75, "PBEsol on the mesh": 2.97}, "principal_values_in_HSE06_MHz": [35.7, 27.7, 27.7], "axis_of_b_in_HSE06": "-0.59 0.80 0.08"}, {"nucleus": "²⁹Si", "count": 1, "place_Å": "0.00 0.69 -1.66", "from_the_nearest_atom_with_the_most_spin_Å": 1.82, "neighbours": "4 C at 1.82 to 1.93 Å and 1 O at 1.93 Å", "spin_on_each_atom": {"HSE06": 0.024, "DD-PBE0": 0.025, "r²SCAN": 0.021, "PBEsol": 0.027, "PBEsol on the mesh": 0.029}, "spin_in_its_sphere_in_HSE06": {"s": -0.003, "p": -0.006, "d": 0.014}, "isotropic_a_MHz": {"HSE06": 32.5, "DD-PBE0": 29.2, "r²SCAN": 31.6, "PBEsol": 21.4, "PBEsol on the mesh": 21.1}, "axial_b_MHz": {"HSE06": 0.63, "DD-PBE0": 0.57, "r²SCAN": 0.59, "PBEsol": 0.53, "PBEsol on the mesh": 0.57}, "principal_values_in_HSE06_MHz": [33.7, 32.0, 31.7], "axis_of_b_in_HSE06": "0.00 0.00 1.00"}, {"nucleus": "²⁹Si", "count": 1, "place_Å": "0.01 2.60 1.07", "from_the_nearest_atom_with_the_most_spin_Å": 1.76, "neighbours": "4 C at 1.76 to 1.89 Å", "spin_on_each_atom": {"HSE06": 0.012, "DD-PBE0": 0.013, "r²SCAN": 0.008, "PBEsol": 0.015, "PBEsol on the mesh": 0.014}, "spin_in_its_sphere_in_HSE06": {"s": -0.003, "p": -0.009, "d": 0.013}, "isotropic_a_MHz": {"HSE06": 30.5, "DD-PBE0": 27.4, "r²SCAN": 31.6, "PBEsol": 20.8, "PBEsol on the mesh": 21.3}, "axial_b_MHz": {"HSE06": 0.74, "DD-PBE0": 0.63, "r²SCAN": 0.85, "PBEsol": 0.47, "PBEsol on the mesh": 0.46}, "principal_values_in_HSE06_MHz": [32.0, 29.8, 29.7], "axis_of_b_in_HSE06": "0.00 0.93 0.36"}, {"nucleus": "¹³C", "count": 2, "place_Å": "-1.62 -0.21 -2.21", "from_the_nearest_atom_with_the_most_spin_Å": 3.13, "neighbours": "4 Si at 1.83 to 1.94 Å", "spin_on_each_atom": {"HSE06": 0.022, "DD-PBE0": 0.023, "r²SCAN": 0.024, "PBEsol": 0.025, "PBEsol on the mesh": 0.024}, "spin_in_its_sphere_in_HSE06": {"s": 0.004, "p": 0.012}, "isotropic_a_MHz": {"HSE06": 23.8, "DD-PBE0": 24.6, "r²SCAN": 25.8, "PBEsol": 26.8, "PBEsol on the mesh": 26.1}, "core's_part_of_a_in_HSE06_MHz": -1.81, "axial_b_MHz": {"HSE06": 2.38, "DD-PBE0": 2.44, "r²SCAN": 2.53, "PBEsol": 2.57, "PBEsol on the mesh": 2.43}, "principal_values_in_HSE06_MHz": [28.6, 21.6, 21.3], "axis_of_b_in_HSE06": "0.64 0.39 0.66"}], "agreement_between_methods": {"about": "Each is against HSE06. The overlap is 1 − Σ|s − s′|/Σ(|s| + |s′|) over all atoms, and is 1 where their spins are the same. The counts and the mean are over the shells above that have a principal value of 5 MHz or more in HSE06, and the mean is of the changes' sizes, in the principal value whose axis lies nearest to that of HSE06's largest.", "DD-PBE0": {"overlap_of_the_atoms'_spins": 0.98, "shells_with_the_same_sign_of_a": "7 of 7", "same_strongest_shell": true, "mean_change_in_the_largest_principal_value_percent": 5}, "r²SCAN": {"overlap_of_the_atoms'_spins": 0.98, "shells_with_the_same_sign_of_a": "7 of 7", "same_strongest_shell": true, "mean_change_in_the_largest_principal_value_percent": 13}, "PBEsol": {"overlap_of_the_atoms'_spins": 0.92, "shells_with_the_same_sign_of_a": "7 of 7", "same_strongest_shell": true, "mean_change_in_the_largest_principal_value_percent": 15}}, "host_crystal": {"space_group": "P6_3mc", "primitive_cell_Å": ["3.0779 0.0000 0.0000", "-1.5390 2.6655 0.0000", "0.0000 0.0000 10.0772"], "supercell_matrix": [[0, 4, 0], [2, -1, -1], [-5, -2, 0]], "nearest_image_Å": 12.3}, "run_times": ["a rough start in PBEsol or PBEsol+U, an HSE06 relaxation, and the couplings in HSE06 and then in the three other methods, and in PBEsol on a mesh, in VASP (162 atoms): 3,251 s on 16 vCPUs (AMD EPYC)."]}